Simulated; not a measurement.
{"formula": "AgI", "space_group": "P6_3mc", "property": "the elastic constants, and the bulk, shear and Young's moduli", "method": {"name": "small strains, starting from the crystal as relaxed in RPBE", "program": "our DFT code", "run_in": "RPBE", "as_run": ["Our DFT code strained the relaxed crystal, in RPBE."], "in_general": "The cell is strained slightly along each independent direction, its atoms are relaxed, and the elastic constants are read from the stresses, in the ground state's own method and magnetic order. The moduli are Hill's means for a dense polycrystal at 0 K. They say how a perfect crystal gives at first, and nothing of when it yields or breaks. Our DFT code, VASP or ABINIT gives the forces and stresses, and our own scripts fit the constants to them. Outside our DFT code they also relax the atoms, and they correct VASP's stress for its cutoff."}, "notes": ["Our DFT code strained the relaxed crystal, in RPBE."], "values": {"bulk_modulus_in_GPa": 19, "shear_modulus_in_GPa": 6, "Young's_modulus_in_GPa": 16}, "structure": {"cell": {"a": 4.8, "c": 7.858}, "sites": [["Ag", "2b", "1/3", "2/3", 0], ["I", "2b", "1/3", "2/3", 0.3745]], "relaxed_in": "RPBE", "starting_structure": "a measured one from the Crystallography Open Database"}, "notes_on_the_results": {"notes": ["Elastic constants in GPa (atoms relaxed under strains of about 1%, x along a and y in the plane of a and b): C₁₁ = 27.7, C₁₂ = 16.5, C₁₃ = 13.4, C₃₃ = 31.7, C₄₄ = 5.1.", "A polycrystal, by Hill's mean: bulk modulus 19.3 GPa, shear modulus 5.9 GPa, Young's modulus 16.1 GPa, Poisson's ratio 0.36."]}, "run_times": {"this_calculation": ["Our DFT code, RPBE relaxation in a fixed cell for the elastic constants, 5 runs (4 atoms, 144 k-points): from 2 s (1 step) to 13 s (3 steps) on 4 vCPUs (AMD EPYC), summing to 42 s."]}}